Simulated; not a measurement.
{"formula": "Ba3AsN", "space_group": "Pm-3m", "property": "band gap", "method": {"name": "HSE06, without phonons or spin–orbit coupling, but for the values that name the coupling", "program": "dft", "known_error": "In our tests on 27 semiconductors to which it gave under 1 eV, HSE06 missed the measured gap by 0.2 eV on average."}, "notes": ["The change that spin–orbit coupling makes to the gap is from HSE06 made self-consistent with it.", "In our tests on 16 gaps under 4 eV, HSE06 with the coupling was 0.2 eV narrower than measured on average, and it can be 1 eV narrower in an ionic crystal."], "caution": "The crystal's structure or ground state is in some doubt; see the notes after the results.", "structure": {"cell": {"a": 5.384}, "sites": [["Ba", "3c", 0, 0.5, 0.5], ["As", "1a", 0, 0, 0], ["N", "1b", 0.5, 0.5, 0.5]], "relaxed_in": "r²SCAN+rVV10", "starting_structure": "a calculated one from the Materials Project"}, "values": {"band_gap_eV": 0.64, "gap_type": "direct", "valence_top_at": "Γ", "conduction_bottom_at": "Γ", "least_direct_gap_eV": 0.64, "band_gap_with_spin_orbit_eV": 0.59, "least_direct_gap_with_spin_orbit_eV": 0.59}, "ground_state": {"method": "r²SCAN+rVV10", "program": "dft", "energy_above_hull_meV_per_atom": 84, "band_gap_eV": 0.14, "magnetic_order": "none"}, "notes_on_the_results": {"notes": ["The remaining notes are on the crystal's structure and ground state.", "The crystal lies 84 meV per atom above another structure of this formula, one built by analogy with a form of Ba₃SbN, in space group P6_3/mmc."]}, "run_times": {"this_property": ["HSE06 single point with band energies, 2 runs (5 atoms, 5×5×5 k-mesh): 9 s (bands at 1 k-point) and 14 s (bands at 3 k-points) on 16 vCPUs (Intel Xeon).", "r²SCAN+SOC single point with band energies (5 atoms, 5×5×5 k-mesh, with a search for the band edges over many further k-points): 6 s on 16 vCPUs (Intel Xeon).", "HSE06+SOC single point (5 atoms, 5×5×5 k-mesh): 65 s on 16 vCPUs (Intel Xeon).", "HSE06+SOC single point with band energies (5 atoms, 5×5×5 k-mesh, bands at 3 k-points): 2.1 min on 16 vCPUs (Intel Xeon).", "r²SCAN single point, 2 runs (5 atoms): 5 s (54 k-points) and 6 s (256 k-points) on 4 vCPUs (Intel Xeon).", "r²SCAN single point with band energies, 3 runs (5 atoms, 128 k-points): from 5 s (bands at 2 k-points) to 10 s (bands at 48 k-points) on 4 vCPUs (Intel Xeon), summing to 20 s.", "Together these used 62 vCPU-minutes."]}}